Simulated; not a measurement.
{"material": "Sb₂Te₂Se on SiH", "family": "stacked monolayers of unlike semiconductors", "design": {"first": "SiH", "second": "Sb2Te2Se"}, "what": "The band offsets of one monolayer on another. The barrier for an electron is the second sheet's conduction edge less the first's, and for a hole the first's valence edge less the second's. Where a sheet's two faces are of different elements, the one named last faces the other sheet. A polar sheet's free structure may be given either way up. No sheet's stability was tested. Structures are Cartesian, in Å.", "method": "Each free sheet is relaxed in r²SCAN+rVV10 within its structure type, after a rough relaxation in PBEsol. Its band edges against the vacuum are HSE06's, with r²SCAN's shift by spin–orbit coupling. A slightly strained common cell, relaxed in r²SCAN+rVV10, adds the dipole that joining makes. It stands for a twisted or incommensurate stack, on which the spacing and binding depend. The sheets' mixing of states and screening of each other are left out, as are excitons, and an alloy is one ordered cell. All is in VASP, without spin polarisation.", "check_against_measurements": {"summary": "No barrier for electrons was scored against a measurement in this family. Five between dichalcogenides of Mo, W or Pt were missed by 0.07 eV on average (Baranowski 2017, Li 2021, Catanzaro 2023, Zhao 2024, Zhang 2025). The one that was found for another sheet, from MoS₂ into BN, is converted from two measurements for holes that disagree (Xing 2020, Huberich 2026), and the calculation is 1.3 eV under their mean. The barrier for holes failed its check, mostly through doubtful measurements that it missed by up to 2.8 eV, as from WSe₂ into SnS₂ (Zribi 2019). It was 0.4 to 0.5 eV too small into BN from three dichalcogenides (Ulstrup 2019, Sushko 2020, Magorrian 2022), and 0.4 too large from MoSe₂ into PbI₂ (Xiao 2020). From WS₂ into GaS it is 0.97 eV, against 0.58 for stoichiometric GaS and 0.92 for a sulphur-poor film (Lu 2021). The least change below is a guess from those misses. No binding energy was checked.", "properties": {"barrier for electrons": {"bar": "unchecked", "least_change_taken_as_resolved": "0.6 eV"}}, "failed": {"barrier for holes": "an error in a change of 1.12 eV, against a bar of 0.35 and 1.07 for predicting no change, mostly through three doubtful measurements among nine"}}, "caution": "Some of these results are doubtful; see the notes after them.", "first": {"name": "SiH", "formula": "SiH", "structure_type": "a honeycomb capped on both sides", "edges_against_the_facing_vacuum_eV": {"r2SCAN": {"valence": -5.288, "conduction": -2.831}, "HSE06": {"valence": -5.566, "conduction": -2.642}, "HSE06_with_spin_orbit_shift": {"valence": -5.55, "conduction": -2.643}}, "edges_in_this_cell's_zone": ["Γ", "M"], "gap_eV": 2.907, "least_direct_gap_eV": 3.195, "vacuum_rise_from_far_to_facing_side_eV": -0.0, "before_relaxing": {"symbols": ["H", "Si", "Si", "H"], "cell": [[3.7074, 0.0, 0.0], [-1.8537, 3.210703, 0.0], [0.0, 0.0, 17.428893]], "positions": [[0.0, 0.0, 7.0], [0.0, 0.0, 8.42], [-0.0, 2.140468, 9.008893], [-0.0, 2.140468, 10.428893]]}, "relaxed": {"symbols": ["H", "Si", "Si", "H"], "cell": [[3.856507, 0.0, 0.0], [-1.928253, 3.339833, 0.0], [0.0, 0.0, 17.708693]], "positions": [[0.0, 0.0, 7.0], [0.0, 0.0, 8.491607], [0.0, 2.226555, 9.217086], [0.0, 2.226555, 10.708693]]}}, "second": {"name": "Sb2Te2Se", "formula": "Sb2Te2Se", "structure_type": "five planes, like Bi₂Te₃", "edges_against_the_facing_vacuum_eV": {"r2SCAN": {"valence": -5.104, "conduction": -4.239}, "HSE06": {"valence": -5.261, "conduction": -4.224}, "HSE06_with_spin_orbit_shift": {"valence": -5.204, "conduction": -4.442}}, "edges_in_this_cell's_zone": ["0.13 Å⁻¹ from Γ", "Γ"], "gap_eV": 0.762, "least_direct_gap_eV": 0.949, "vacuum_rise_from_far_to_facing_side_eV": 0.0, "before_relaxing": {"symbols": ["Te", "Sb", "Se", "Sb", "Te"], "cell": [[4.245, 0.0, 0.0], [-2.1225, 3.676278, 0.0], [0.0, 0.0, 18.845763]], "positions": [[0.0, 0.0, 7.0], [0.0, 2.450852, 8.415], [2.1225, 1.225426, 9.422881], [0.0, 0.0, 10.430763], [0.0, 2.450852, 11.845763]]}, "relaxed": {"symbols": ["Te", "Sb", "Se", "Sb", "Te"], "cell": [[4.186684, 0.0, 0.0], [-2.093342, 3.625775, 0.0], [0.0, 0.0, 21.052656]], "positions": [[0.0, 0.0, 7.0], [0.0, 2.417183, 8.733736], [2.093342, 1.208592, 10.526328], [-0.0, 0.0, 12.31892], [0.0, 2.417183, 14.052656]]}}, "alignment": "type I, with both carriers lowest in Sb₂Te₂Se", "barriers_from_first_into_second_eV": {"electron": -1.78, "hole": -0.365}, "stack": {"principal_strains": [[-0.0211, -0.0211], [0.0225, 0.0225]], "spacing_A": 2.918, "rigid_binding_meV_per_A2": 8.73, "rise_of_second_sheet_by_the_dipole_eV": 0.019, "before_relaxing": {"symbols": ["H", "Si", "Si", "H", "H", "Si", "Si", "H", "H", "Si", "Si", "H", "H", "Si", "Si", "H", "H", "Si", "Si", "H", "H", "Si", "Si", "H", "H", "Si", "Si", "H", "H", "Si", "Si", "H", "H", "Si", "Si", "H", "Te", "Sb", "Se", "Sb", "Te", "Te", "Sb", "Se", "Sb", "Te", "Te", "Sb", "Se", "Sb", "Te", "Te", "Sb", "Se", "Sb", "Te", "Te", "Sb", "Se", "Sb", "Te", "Te", "Sb", "Se", "Sb", "Te", "Te", "Sb", "Se", "Sb", "Te"], "cell": [[11.325901, 0.0, 0.0], [-5.66295, 9.808518, 0.0], [0.0, 0.0, 27.632349]], "positions": [[0.0, 0.0, 7.0], [0.0, 0.0, 8.491607], [-0.0, 2.17967, 9.217086], [-0.0, 2.17967, 10.708693], [-1.88765, 3.269506, 7.0], [-1.88765, 3.269506, 8.491607], [-1.88765, 5.449177, 9.217086], [-1.88765, 5.449177, 10.708693], [-3.7753, 6.539012, 7.0], [-3.7753, 6.539012, 8.491607], [-3.7753, 8.718683, 9.217086], [-3.7753, 8.718683, 10.708693], [3.7753, 0.0, 7.0], [3.7753, 0.0, 8.491607], [3.7753, 2.17967, 9.217086], [3.7753, 2.17967, 10.708693], [1.887651, 3.269506, 7.0], [1.887651, 3.269506, 8.491607], [1.887651, 5.449177, 9.217086], [1.887651, 5.449177, 10.708693], [1e-06, 6.539012, 7.0], [1e-06, 6.539012, 8.491607], [1e-06, 8.718683, 9.217086], [1e-06, 8.718683, 10.708693], [7.550601, 0.0, 7.0], [7.550601, 0.0, 8.491607], [7.550601, 2.17967, 9.217086], [7.550601, 2.17967, 10.708693], [5.662951, 3.269506, 7.0], [5.662951, 3.269506, 8.491607], [5.662951, 5.449177, 9.217086], [5.662951, 5.449177, 10.708693], [3.775301, 6.539012, 7.0], [3.775301, 6.539012, 8.491607], [3.775301, 8.718683, 9.217086], [3.775301, 8.718683, 10.708693], [8.39993, 2.972434, 20.632349], [6.781944, 1.104145, 18.898613], [5.972951, 3.439506, 17.106021], [8.39993, 2.972434, 15.313429], [6.781944, 1.104145, 13.579693], [5.163958, 5.774868, 20.632349], [3.545972, 3.906579, 18.898613], [2.736979, 6.24194, 17.106021], [5.163958, 5.774868, 15.313429], [3.545972, 3.906579, 13.579693], [4.354965, 1.571217, 20.632349], [-2.925971, 9.511446, 18.898613], [1.927986, 2.038289, 17.106021], [4.354965, 1.571217, 15.313429], [-2.925971, 9.511446, 13.579693], [1.927987, 8.577301, 20.632349], [0.310001, 6.709012, 18.898613], [-0.498992, 9.044373, 17.106021], [1.927987, 8.577301, 15.313429], [0.310001, 6.709012, 13.579693], [1.118993, 4.373651, 20.632349], [-0.498992, 2.505362, 18.898613], [-1.307986, 4.840723, 17.106021], [1.118993, 4.373651, 15.313429], [-0.498992, 2.505362, 13.579693], [0.31, 0.17, 20.632349], [4.354966, 8.110229, 18.898613], [9.208922, 0.637072, 17.106021], [0.31, 0.17, 15.313429], [4.354966, 8.110229, 13.579693], [-2.116978, 7.176085, 20.632349], [7.590937, 5.307796, 18.898613], [6.781944, 7.643157, 17.106021], [-2.116978, 7.176085, 15.313429], [7.590937, 5.307796, 13.579693]]}, "relaxed": {"symbols": ["H", "Si", "Si", "H", "H", "Si", "Si", "H", "H", "Si", "Si", "H", "H", "Si", "Si", "H", "H", "Si", "Si", "H", "H", "Si", "Si", "H", "H", "Si", "Si", "H", "H", "Si", "Si", "H", "H", "Si", "Si", "H", "Te", "Sb", "Se", "Sb", "Te", "Te", "Sb", "Se", "Sb", "Te", "Te", "Sb", "Se", "Sb", "Te", "Te", "Sb", "Se", "Sb", "Te", "Te", "Sb", "Se", "Sb", "Te", "Te", "Sb", "Se", "Sb", "Te", "Te", "Sb", "Se", "Sb", "Te"], "cell": [[11.325901, 0.0, 0.0], [-5.66295, 9.808518, 0.0], [0.0, 0.0, 27.606617]], "positions": [[0.000927, -0.004135, 7.0], [-0.000666, -0.002977, 8.491441], [0.00368, 2.176734, 9.248058], [0.009439, 2.17236, 10.73885], [-1.88806, 3.274337, 7.006783], [-1.884598, 3.27202, 8.498628], [-1.884378, 5.449519, 9.269819], [-1.881549, 5.447868, 10.763526], [-3.774957, 6.532477, 7.012132], [-3.775244, 6.53373, 8.504614], [-3.779482, 8.713517, 9.259205], [-3.786286, 8.709916, 10.751374], [3.775982, -0.001414, 7.012097], [3.773779, -0.003073, 8.504759], [3.776152, 2.175783, 9.269232], [3.776113, 2.171793, 10.762853], [1.895444, 3.273444, 7.008591], [1.892204, 3.269921, 8.500453], [1.888204, 5.448138, 9.270568], [1.889724, 5.447639, 10.764149], [0.001449, 6.54058, 7.015279], [0.002187, 6.540452, 8.507237], [-0.000368, 8.720277, 9.271104], [-0.001413, 8.72269, 10.76558], [7.542858, 0.003146, 7.008014], [7.545906, 0.00457, 8.499778], [7.553701, 2.185002, 9.262416], [7.55913, 2.189324, 10.754965], [5.660735, 3.270954, 7.014526], [5.661517, 3.270559, 8.505693], [5.660122, 5.449771, 9.270898], [5.657443, 5.450751, 10.764839], [3.774734, 6.535626, 7.010954], [3.773392, 6.53922, 8.502998], [3.770406, 8.722897, 9.252607], [3.766691, 8.729544, 10.744275], [8.399976, 2.972707, 20.606617], [6.780023, 1.108368, 18.907429], [5.972626, 3.438156, 17.156071], [8.396787, 2.973768, 15.379072], [6.776583, 1.095948, 13.67227], [5.163887, 5.775287, 20.606539], [3.549276, 3.906448, 18.904702], [2.736354, 6.242111, 17.14412], [5.165545, 5.772452, 15.37335], [3.546762, 3.911498, 13.666641], [4.356327, 1.571257, 20.606458], [-2.926699, 9.510064, 18.909907], [1.927608, 2.039858, 17.141628], [4.354075, 1.571052, 15.372792], [-2.915564, 9.522818, 13.676053], [1.928613, 8.575305, 20.60633], [0.311824, 6.709453, 18.910312], [-0.497757, 9.04396, 17.137837], [1.923195, 8.576302, 15.375285], [0.307485, 6.706965, 13.664832], [1.116997, 4.372962, 20.606229], [-0.4961, 2.506372, 18.908422], [-1.309219, 4.841134, 17.136574], [1.120246, 4.379937, 15.375609], [-0.510411, 2.511327, 13.691091], [0.309692, 0.170671, 20.606065], [4.353527, 8.108861, 18.908626], [9.208779, 0.635232, 17.137258], [0.31256, 0.168702, 15.386758], [4.365609, 8.099289, 13.684859], [-2.116754, 7.177444, 20.606564], [7.589038, 5.305549, 18.9077], [6.783475, 7.645146, 17.14155], [-2.114063, 7.174616, 15.370168], [7.587426, 5.307622, 13.666943]]}}, "notes_on_the_results": {"warnings": ["One barrier is too near zero for this method to settle the type of alignment."]}, "run_times": ["r²SCAN+rVV10 relaxation of a free sheet in VASP, on 8×8 k-points, 2 runs (4 to 5 atoms): 206 to 935 s each on 16 vCPUs (AMD EPYC).", "r²SCAN and HSE06 bands of a free sheet in VASP, on 12×12 k-points, 2 runs (4 to 5 atoms): 108 to 254 s each on 16 vCPUs (AMD EPYC, Intel Xeon).", "r²SCAN bands of a free sheet with spin–orbit coupling in VASP, on 24×24 k-points, 2 runs (4 to 5 atoms): 93 to 372 s each on 16 vCPUs (AMD EPYC).", "r²SCAN+rVV10 search for the stack's spacing in VASP, on 2×2 k-points (71 atoms): 244 s on 60 vCPUs (Intel Xeon).", "r²SCAN+rVV10 relaxation of the stack in VASP, on 2×2 k-points (71 atoms): 805 s on 60 vCPUs (Intel Xeon).", "r²SCAN+rVV10 energy and dipole of the stack in VASP, on 2×2 k-points (71 atoms): 716 s on 60 vCPUs (Intel Xeon).", "r²SCAN+rVV10 energy and dipole of the stack's lower sheet in VASP, on 2×2 k-points (36 atoms): 272 s on 60 vCPUs (Intel Xeon).", "r²SCAN+rVV10 energy and dipole of the stack's upper sheet in VASP, on 2×2 k-points (35 atoms): 220 s on 60 vCPUs (Intel Xeon)."]}